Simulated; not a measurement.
{"formula": "CeYS2F2", "space_group": "P4mm", "property": "relaxed structure and formation energy", "method": {"name": "r²SCAN", "program": "dft", "known_error": "On oxides and halides in our tests, it missed measured formation enthalpies by 0.07 eV per atom and volumes by 1% on average. Its competing phases and elements may have used any of our builds. Put on one zero, their energies agreed within 0.13 meV per atom in nine of ten, but about one magnetic run in fifty ended in another state."}, "notes": ["A learned potential took the relaxation's first steps, and DFT finished it. No distortion of lower symmetry was looked for, except any that an order of spins or orbitals brings, so the crystal may be unstable against one.", "The hull is built from a list of measured and predicted phases of these elements, in the same method. Most of those were relaxed by a learned potential and then loosely by DFT, which in a few left the potential's cell as it was.", "In our tests the cohesive energies of 22 transition metals missed by 0.4 eV per atom on average, and a compound carries its elements' errors in proportion.", "A label such as S1 counts that element's sites, in the structure's order.", "Our list of phases has no other structure of this formula, so none was compared.", "r²SCAN leaves the 4f electron of trivalent Ce at the Fermi level, which can make an insulator a metal. A partly filled 4f shell has several states in r²SCAN, and a calculation can end in one that is up to 0.1 eV per atom above the lowest.", "Without a U, r²SCAN can turn an insulating oxide or halide with moments into a metal.", "r²SCAN can give a metal moments that are too large, or that the real one lacks, and can choose the wrong order.", "The moment on Ce is the spin alone, without the orbital moment, which opposes the spin and is usually larger."], "caution": "Some of these results are doubtful; see the notes after them.", "structure": {"cell": {"a": 3.883, "c": 6.912}, "sites": [["Ce", "1a", 0, 0, 0], ["Y", "1b", 0.5, 0.5, 0.458], ["S", "1a", 0, 0, 0.5755], ["S", "1b", 0.5, 0.5, 0.8694], ["F", "2c", 0.5, 0, 0.2369]], "relaxed_in": "r²SCAN", "before_relaxation": {"source": "a calculated one from the Open Quantum Materials Database", "space_group": "P4mm", "cell": {"a": 3.87, "c": 6.915}, "sites": [["Ce", "1a", 0, 0, 0], ["Y", "1b", 0.5, 0.5, 0.4605], ["S", "1a", 0, 0, 0.5763], ["S", "1b", 0.5, 0.5, 0.8631], ["F", "2c", 0.5, 0, 0.2364]]}}, "values": {"formation_energy_eV_per_atom": -3.333, "energy_above_hull_meV_per_atom": 20, "cohesive_energy_eV_per_atom": 5.96, "band_gap_eV": 0.0, "states_at_fermi_level_per_eV_per_atom": 0.015, "unenhanced_sommerfeld_coefficient_mJ_per_K2_per_mol_of_atoms": 0.03, "density_g_per_cm3": 5.28, "volume_Å3_per_atom": 17.37, "magnetic_order": "ferromagnetic", "kind_of_order_is_decided_in_this_method": false, "net_moment_μB_per_formula_unit": 1.0, "dimensions_of_bonding": 3, "is_polar": true, "nearest_neighbours_Å": {"Y–F": 2.47, "Ce–F": 2.54, "Y–S": 2.84}, "neighbours": {"Ce": "4 F at 2.54 Å and 5 S (4 at 2.89 and 1 at 2.93 Å)", "Y": "4 F at 2.47 Å and 5 S (1 at 2.84 and 4 at 2.86 Å)", "S1": "4 Y at 2.86 Å and 1 Ce at 2.93 Å", "S2": "1 Y at 2.84 Å and 4 Ce at 2.89 Å", "F": "2 Y at 2.47 Å and 2 Ce at 2.54 Å"}, "shortest_distances_of_other_pairs_Å": {"Ce–Ce": 3.88, "Y–Y": 3.88}, "lowest_mixture_of_other_formulas": [{"formula": "CeSF", "space_group": "P4/nmm", "share_of_atoms": 0.5, "formation_energy_eV_per_atom": -3.359, "structure_is_from": "the Materials Project"}, {"formula": "YSF", "space_group": "P4/nmm", "share_of_atoms": 0.5, "formation_energy_eV_per_atom": -3.349, "structure_is_from": "the Materials Project"}], "energy_above_that_mixture_meV_per_atom": 20}, "notes_on_the_results": {"notes": ["The states at the Fermi level are averaged over about 0.1 eV. The mesh of k-points doesn't resolve so few, so they and the Sommerfeld coefficient are only rough.", "Through its 5 S and 4 F, Ce shares faces with 4 Ce, edges with 8 Y, and corners with 4 Ce. Through its 5 S and 4 F, Y shares faces with 4 Y, edges with 8 Ce, and corners with 4 Y.", "The formation energy is relative to fcc Ce, hcp Y (ferromagnetic in r²SCAN, unlike the real metal; the moments lower that metal by about 40 meV per Y atom), orthorhombic S₈ and F₂ molecules.", "The magnetic order is undecided, since the lowest states are too close to rank with confidence.", "Any gap is under 0.05 eV, as the valence and conduction bands touch or nearly do. They are at most 0.02 eV apart."]}, "run_times": {"relaxation_and_ground_state": ["The learned potential PET-MAD, first guess at the structure, which DFT may not use (6 atoms): 12 s on 4 vCPUs (AMD EPYC).", "r²SCAN single point, 22 runs (spin-polarised): from 19 s (6 atoms, 128 k-points, light settings) to 3.0 min (6 atoms, 810 k-points) on 4 vCPUs (Intel Xeon), summing to 25 min.", "r²SCAN single point, 3 runs (12 atoms, spin-polarised): from 56 s (512 k-points) to 1.8 min (486 k-points) on 16 vCPUs (Intel Xeon), summing to 3.7 min.", "r²SCAN relaxation, 5 runs (spin-polarised): from 53 s (12 atoms, 200 k-points, 5 steps) to 2.8 min (12 atoms, 512 k-points, 6 steps) on 16 vCPUs (Intel Xeon), summing to 8.3 min.", "r²SCAN single point, 3 runs (light settings): from 9 s (6 atoms, 294 k-points) to 46 s (12 atoms, 150 k-points, spin-polarised) on 4 vCPUs (Intel Xeon), summing to 97 s.", "r²SCAN single point with band energies, 2 runs (6 atoms, 810 k-points, spin-polarised): 56 s (bands at 335 k-points) and 1.9 min (bands at 1,114 k-points) on 16 vCPUs (Intel Xeon).", "r²SCAN single point with band energies (6 atoms, 810 k-points, bands at 4 k-points, spin-polarised): 2.9 min on 4 vCPUs (Intel Xeon).", "Together these used 5.9 vCPU-hours."]}}